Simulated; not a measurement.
{"formula": "Nb0.5Ta0.5FeP", "space_group": "Pnma", "property": "random alloy", "of": {"alloy": "Nb1-xTaxFeP", "x": 0.5}, "method": {"name": "r²SCAN on a special quasirandom cell of 60 atoms, at 0 K and without the entropy of mixing", "program": "The DFT code, and icet 4.0 for the arrangement", "known_error": "We have no test on such alloys, and in our tests on eight alloys of two metals, the mixing energy missed the measured or fitted one by 17 meV per atom on average, and by 48 in Cu–Au."}, "notes": ["Neither end member was found to have moments, and the cell was calculated without spin.", "r²SCAN puts the magnetic metals Cr, Fe and Co too low in energy beside many of their compounds, so one that has been made can seem unstable, most of all where that element is among its competing phases. In our tests, the formation energies of CoSb, Co₂P, Zr₂Co, HfCo₂, FeGe, FeSi and Cr₃Si lay about 0.1 to 0.2 eV per atom above measured ones, but those of Pt's alloys with Cr or Fe (CrPt₃, FePt, FePt₃ and Fe₃Pt) lay about as far below."], "structure": {"cell": {"a": 6.1, "b": 3.572, "c": 6.884}, "sites": [[{"Nb": 0.5, "Ta": 0.5}, "4c", 0.0204, 0.25, 0.1771], ["Fe", "4c", 0.1409, 0.25, 0.5632], ["P", "4c", 0.2786, 0.25, 0.8822]], "relaxed_in": "r²SCAN", "starting_structure": "one between the relaxed NbFeP and TaFeP, both begun in the structure of NbFeP, which is a calculated one from the Materials Project"}, "values": {"mixing_energy_meV_per_atom": -0.7, "interaction_parameter_eV_per_shared_site": -0.008, "formation_energy_eV_per_atom": -0.761, "density_g_per_cm3": 9.91, "volume_Å3_per_atom": 12.5, "volume_above_vegards_law_percent": 0.0}, "ground_state": {"method": "r²SCAN", "program": "dft", "energy_above_hull_meV_per_atom": 0}, "notes_on_the_results": {"notes": ["The mixing energy takes the end members on the cell's own k-points, and would be −0.7 meV per atom with them on their usual meshes. In our tests on small cells of metals, the k-points left errors of up to 4 meV per atom in the mixing energy.", "The structure is the supercell's average, in NbFeP's symmetry, and the atoms lie up to 0.01 Å from its sites. A learned potential took the relaxation's first steps, and DFT finished it.", "The formation energy is relative to bcc Ta, bcc Nb, ferromagnetic bcc Fe and black P (measured enthalpies usually start from red P or else from white P, which lies higher)."]}, "run_times": {"this_property": ["r²SCAN single point, 14 runs (12 atoms): from 9 s (224 k-points, light settings) to 34 s (224 k-points, spin-polarised, light settings) on 4 vCPUs (AMD EPYC), summing to 4.8 min.", "r²SCAN single point, 8 runs (spin-polarised, light settings): from 8 s (12 atoms, 200 k-points) to 25 s (24 atoms, 120 k-points) on 16 vCPUs (AMD EPYC), summing to 2.4 min.", "r²SCAN relaxation, 5 runs (12 atoms): from 12 s (240 k-points, 7 steps) to 65 s (224 k-points, spin-polarised, 10 steps) on 16 vCPUs (AMD EPYC), summing to 3.1 min.", "r²SCAN single point with band energies, 2 runs (12 atoms, 320 k-points): 11 s (bands at 256 k-points) and 22 s (bands at 813 k-points) on 16 vCPUs (AMD EPYC).", "r²SCAN single point with band energies, 2 runs (12 atoms, 320 k-points): 15 s (bands at 17 k-points) and 16 s (bands at 27 k-points) on 4 vCPUs (AMD EPYC).", "The learned potential PET-OMat, first guess at the structure, which DFT may not use (12 atoms): 9 s on 4 vCPUs (AMD EPYC).", "r²SCAN single point, 13 runs (12 atoms): from 9 s (224 k-points, light settings) to 37 s (224 k-points, spin-polarised, light settings) on 4 vCPUs (AMD EPYC), summing to 4.5 min.", "r²SCAN single point, 11 runs: from 10 s (12 atoms, 224 k-points, spin-polarised, light settings) to 2.0 min (60 atoms, 150 k-points) on 16 vCPUs (AMD EPYC), summing to 5.3 min.", "r²SCAN relaxation, 8 runs: from 11 s (12 atoms, 270 k-points, 6 steps) to 2.9 min (60 atoms, 60 k-points, 5 steps) on 16 vCPUs (AMD EPYC), summing to 6.0 min.", "r²SCAN single point with band energies, 2 runs (12 atoms, 320 k-points): 11 s (bands at 256 k-points) and 21 s (bands at 815 k-points) on 16 vCPUs (AMD EPYC).", "r²SCAN single point with band energies, 2 runs (12 atoms, 320 k-points): 16 s (bands at 22 k-points) and 18 s (bands at 15 k-points) on 4 vCPUs (AMD EPYC).", "The learned potential PET-MAD, relaxations of the shaken end members, with the choice of their supercell, 2 runs: 30 s (60 atoms) and 49 s (120 atoms) on 4 vCPUs (AMD EPYC).", "HSE06 single point with band energies, 2 runs (12 atoms, 108 k-points, bands at 6 k-points): 33 to 35 s each on 16 vCPUs (AMD EPYC).", "icet and the learned potential PET-MAD, search for a special quasirandom structure, and its relaxation to start DFT from (60 atoms): 25 s on 4 vCPUs (AMD EPYC).", "Together these used 5.9 vCPU-hours.", "Its runs, timed or not, include those on its pure end members."]}}